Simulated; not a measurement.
{"formula": "YSnF7", "space_group": "P2_1/c", "property": "point defect", "of": {"defect": "Sb on Sn's site"}, "method": {"name": "r²SCAN supercell at one k-point, searched from several starting structures in PBEsol, relaxed in VASP, given its energies by single points in our DFT code, corrected for its size, and set against HSE06's band edges", "program": "VASP 6.6.1 for the supercells' structures, with our DFT code for their energies, our DFT code for the band edges and the permittivity, and pydefect 0.10.1 for the correction", "known_error": "Twenty donors' levels were 0.15 eV from measured ones on average, but the seven deeper than 0.1 eV were 0.4 off and the worst 1.4; formation energies were 0.5 eV off for Schottky and Frenkel pairs, nearly all in halides, and a like calculation of neutral oxygen vacancies was 0.8 eV off. All those tests but the oxygen vacancies' had VASP's energies for the supercells, and not our DFT code's. The cells weren't relaxed again in our DFT code, which would usually change the energies only slightly. A capture's relaxation and emission peak are more sensitive to that."}, "notes": ["Charges from +1 to −1 were calculated, in a supercell of 72 atoms whose images lie 10.5 Å apart. There, at one mean-value k-point, away from Γ, VASP relaxed eleven defect structures with PBEsol, and then, with r²SCAN, the best at each charge that the defect held. A relaxation stops, often at its first step in the second functional, once it is predicted to gain under 4 meV more in the first or 8 meV in the second, and that gain is counted. One that runs out of steps may have up to 50 meV left. The size correction (after Kumagai and Oba) uses a static permittivity of 5.8 to 6.6 by axis.", "The remaining notes are on the crystal's structure and ground state.", "The gap of a halide in r²SCAN is typically 25 to 35% too narrow, by our tests."], "caution": "Some of these results are doubtful; see the notes after them.", "structure": {"cell": {"a": 8.868, "b": 5.563, "c": 11.966, "beta": 117.62}, "sites": [["Y", "4e", 0.1866, 0.2416, 0.2654], ["Sn", "4e", 0.2719, 0.7433, 0.0431], ["F", "4e", 0.0226, 0.7415, 0.9462], ["F", "4e", 0.0327, 0.5864, 0.7332], ["F", "4e", 0.2558, 0.5448, 0.1741], ["F", "4e", 0.2723, 0.0252, 0.1426], ["F", "4e", 0.2782, 0.055, 0.4553], ["F", "4e", 0.2908, 0.5492, 0.4171], ["F", "4e", 0.479, 0.2268, 0.3605]], "relaxed_in": "r²SCAN", "starting_structure": "a calculated one from the Materials Project"}, "values": {"host_band_gap_eV": 7.67, "stable_charges": [1, -1], "transition_levels": [{"charges": "+1/-1", "above_valence_band_eV": 5.23, "below_conduction_band_eV": 2.43}], "formation_energy_with_fermi_level_at_valence_band_top_eV": {"+1": -4.19, "0": 1.16, "-1": 6.28}, "formation_energy_with_fermi_level_in_mid_gap_eV": -0.35, "growth_for_these_energies": {"favours_the_defect": "most", "chemical_potentials_from_elements_at_0_K_eV": {"Sb": -4.16, "Sn": -5.51}, "in_equilibrium_with": ["solid YF₃ from the Materials Project", "solid SbF₄ from the Materials Project"]}, "capture_of_a_carrier": {"charge_before": -1, "captures": "hole", "zero_phonon_line_eV": 5.12, "relaxation_energy_eV": 1.83, "mean_phonon_energy_meV": 60, "huang_rhys_factor": 30.4, "classical_barrier_to_nonradiative_capture_eV": 1.47, "emission_peak_if_radiative_eV": 3.29, "emission_width_at_300_K_eV": 0.86}}, "ground_state": {"method": "r²SCAN", "program": "our DFT code", "energy_above_hull_meV_per_atom": 0, "magnetic_order": "none"}, "notes_on_the_results": {"notes": ["Aligned by the mean electrostatic potential, HSE06's valence-band top lies 1.08 eV below r²SCAN's, and its conduction-band bottom 0.35 eV above r²SCAN's, whose gap is 6.24 eV with the supercell's settings. These values leave out spin–orbit coupling, which hardly changes the ground state's gap. Unless it is said below, a deep level stays put while those edges move, so its depth changes by that edge's shift.", "The formation energies and levels are from single points in our DFT code with r²SCAN, at the same k-point, on the structures that VASP relaxed: the perfect cell's and the defect's at charges of +1, 0 and −1. The elements' energies are our DFT code's too, as the chemical potentials are. The structures, the spins, the orbitals that decide which states count and the relaxation that follows a capture are VASP's. So are r²SCAN's own gap and band edges above, and the energy by which the perfect crystal traps a carrier, which therefore compares only roughly with the energies here.", "The level (+1/−1) takes more than one electron at once (negative U), and there the charge 0 lies 0.11 eV higher.", "At a charge of +1, it has 6 F at 1.89 Å, where Sn had 6 F at 1.97 Å. At a charge of −1, it has 6 F at 2.13 to 2.20 Å, where Sn had 6 F at 1.97 Å.", "At a charge of −1 the defect can capture a hole from the valence-band top, which frees 5.12 eV. The atoms then move, by 2.1 amu^½ Å in mass-weighted distance, and give 1.83 eV to phonons, so the emission peaks at 3.29 eV. Of that relaxation, 0.56 eV is the correction for the cell's size, mostly for the ions' polarisation beyond it. The motion and its forces are only those within the cell. By the forces that set off that motion, the phonons' mean energy is 60 meV, and so the Huang–Rhys factor is 30. That makes the band 0.78 eV wide at half its height in the cold, and 0.86 eV at 300 K. The two states' parabolas cross 1.5 eV up, which is the classical barrier to capture without light. Any error in HSE06's gap passes into these energies. This capture is at the level (0/−1), 5.12 eV above the valence-band top and 2.54 eV below the conduction-band bottom. That isn't among the levels above, since the state at a charge of 0 misses being stable by 0.11 eV where it comes nearest. In that state, with one unpaired electron and 37% of the atoms' spin on one Sb, it has 6 F at 2.02 to 2.05 Å, where Sn had 6 F at 1.97 Å. Stiff modes rule the phonons' mean energy, so the Huang–Rhys factor is a lower bound. The hole is taken from its band's edge, though by this method it first traps itself in this crystal, by 1.95 eV, which would lower the zero-phonon line by as much. In our tests in GaN, this method's emission peaks were 0.15 to 0.9 eV too low.", "F₂ is taken as no richer than at 1000 K and 1 bar, and all else is at 0 K. With the Fermi level less than 4.19 eV above the valence-band top, or less than 1.39 eV below the conduction-band bottom, its energy is below zero, so it would form until it had pushed the Fermi level back.", "Only the nearest neighbours are listed, so longer bonds may be left out. HSE06 often makes so wide a gap too narrow, by a few tenths of an eV or, in the widest, by over 2 eV, so levels may lie further from one edge or both than is given, and one just inside the true gap may be missed. The edges' error also passes into the formation energies of charged states, and of those with a shallow or localised carrier."]}, "run_times": {"this_property": ["Our DFT code, r²SCAN single point (36 atoms, 24 k-points): 19 s on 4 vCPUs (Intel Xeon).", "Our DFT code, HSE06 single point (36 atoms, 12 k-points): 1.7 min on 16 vCPUs (Intel Xeon).", "Our DFT code, r²SCAN single point with band energies (36 atoms, 48 k-points, bands at 4 k-points): 18 s on 16 vCPUs (Intel Xeon).", "Our DFT code, r²SCAN DFPT Γ-point phonons, permittivity and Born charges with their ground state (36 atoms, 24 k-points, further k-points of its own for the field's response): 2.0 min on 16 vCPUs (AMD EPYC).", "pydefect, finite-size charge corrections, 11 runs: 2 to 3 s each on 4 vCPUs (AMD EPYC), summing to 27 s.", "Our DFT code, r²SCAN single point, 4 runs (72 atoms, 1 k-point): from 29 s to 2.0 min (spin-polarised) on 4 vCPUs (Intel Xeon), summing to 4.4 min.", "Its runs, timed or not, include those on the perfect crystal, and any on an element, but not those behind its hull of competing phases."]}}